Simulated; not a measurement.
{"formula": "Li4NH", "space_group": "I4_1/a", "property": "dielectric response", "method": {"name": "r²SCAN perturbation theory, at 0 K", "program": "dft"}, "notes": ["Any group that turns in the real crystal, and would add to the static permittivity, is held here in one orientation.", "The indices and the reflectance, at normal incidence, hold well below the gap and above the vibrations, and the polarisability is by Clausius and Mossotti's relation. A single permittivity is a mean over directions, and the single index and the reflectance follow from the mean electronic permittivity. The principal indices are listed lowest first, and the birefringence is their spread.", "Tensors have x along a and y in the plane of a and b, and a Born tensor is that of the atom at its site's listed position, with a row for each direction of the field.", "The listed frequencies are harmonic, at Γ and transverse, with each degenerate set given once. Stability away from Γ wasn't calculated.", "The remaining notes are on the crystal's structure and ground state.", "The gap in r²SCAN is typically 20 to 30% too narrow, by our tests."], "structure": {"origin_choice": 2, "cell": {"a": 4.831, "c": 9.832}, "sites": [["Li", "16f", 0.1922, 0.0441, 0.2824], ["N", "4a", 0, 0.25, 0.125], ["H", "4b", 0, 0.25, 0.625]], "relaxed_in": "r²SCAN", "starting_structure": "a measured one from the Crystallography Open Database"}, "values": {"static_permittivity": 10.9, "electronic_permittivity": 4.6, "ionic_permittivity": 6.29, "refractive_index": 2.14, "principal_refractive_indices": [2.054, 2.188, 2.188], "birefringence": 0.134, "reflectance_below_the_gap": 0.132, "electronic_polarisability_Å3_per_formula_unit": 7.47, "static_permittivity_tensor": [[11.7, 0, 0], [0, 11.7, 0], [0, 0, 9.29]], "electronic_permittivity_tensor": [[4.79, 0, 0], [0, 4.79, 0], [0, 0, 4.22]], "born_charges_e": [{"site": "Li", "mean": 0.84, "tensor": [[0.87, -0.02, 0.01], [-0.03, 0.83, 0], [0.03, -0.03, 0.83]]}, {"site": "N", "mean": -2.4, "tensor": [[-2.4, -0.04, 0], [0.04, -2.4, 0], [0, 0, -2.38]]}, {"site": "H", "mean": -0.98, "tensor": [[-1.0, 0.03, 0], [-0.03, -1.0, 0], [0, 0, -0.93]]}], "infrared_active_frequencies_cm-1": [207, 269, 415, 458, 498, 556, 711, 860], "permittivity_that_each_adds": [2.04, 0.13, 0.51, 1.09, 1.33, 0.0, 0.47, 0.73], "other_optical_frequencies_cm-1": [173, 225, 274, 286, 325, 410, 463, 480, 482, 553, 579, 579, 609, 616, 814, 904], "highest_polar_longitudinal_frequency_cm-1": 977}, "measured": ["Measured: highest zone-centre phonon 775 cm⁻¹ (powder, Raman spectroscopy)."], "ground_state": {"method": "r²SCAN", "program": "dft", "energy_above_hull_meV_per_atom": 0, "magnetic_order": "none"}, "notes_on_the_results": {"notes": ["Of the 6.29 that the ions add to the mean permittivity, 2.04 comes from the vibration at 207 cm⁻¹ (kinetic energy 94% Li), 1.33 from that at 498 cm⁻¹ (52% N and 48% Li) and 1.09 from that at 458 cm⁻¹ (59% N and 41% Li). The polar vibrations' mean frequency, weighted by what each adds and taken over inverse squares, is 311 cm⁻¹.", "The lowest optical vibration's kinetic energy is 100% Li, and the highest one's 94% H.", "The structure's symmetry forbids piezoelectricity."], "on_the_method": {"known_error": "In our tests against measurements, in r²SCAN, electronic permittivities of main-group and closed-shell compounds were typically 4% too high (65 crystals), and static ones under 20 were 4% off (85, mostly measured at room temperature), but no tested crystal was molecular or hydrogen-bonded."}}, "run_times": {"this_property": ["r²SCAN DFPT Γ-point phonons, permittivity and Born charges with their ground state (12 atoms, 128 k-points, further k-points of its own for the field's response): 18 s on 4 vCPUs (AMD EPYC 9R45)."]}}